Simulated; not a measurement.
{"formula": "NH4CaBr3", "space_group": "P2_1", "property": "spin–orbit splittings at the band edges", "method": {"name": "r²SCAN with spin–orbit coupling", "program": "dft", "known_error": "In our tests on 11 semiconductors with no atom heavier than tellurium, r²SCAN's split-off energies were typically 5% under the measured ones (in Carrier and Wei, arXiv:cond-mat/0403409), while its gaps are usually too narrow, and its spin splittings have had only one test against measurement (Sakano et al., arXiv:1205.3005)."}, "notes": ["The bands, and so the gap, were made self-consistent with spin–orbit coupling, with no atom moved.", "The remaining notes are on the crystal's structure and ground state.", "The gap in r²SCAN+rVV10 is typically 20 to 30% too narrow, by our tests."], "caution": "Some of these results are doubtful; see the notes after them.", "values": {"r²SCAN_gap_without_the_coupling_eV": 5.12, "r²SCAN_gap_with_the_coupling_eV": 4.99, "valence_top_at": "Γ", "conduction_bottom_at": "Γ", "valence_spin_splitting_meV": 0, "valence_spin_splitting_coefficient_α_eV_Å": "under 0.05", "conduction_spin_splitting_meV": 0, "conduction_spin_splitting_coefficient_α_eV_Å": "under 0.05"}, "structure": {"cell": {"a": 4.244, "b": 10.803, "c": 7.364, "beta": 106.41}, "sites": [["Ca", "2a", 0.0059, 0, 0.4958], ["N", "2a", 0.2457, 0.7571, 0.0035], ["H", "2a", 0.0367, 0.7851, 0.903], ["H", "2a", 0.1833, 0.7175, 0.1156], ["H", "2a", 0.374, 0.6951, 0.9456], ["H", "2a", 0.386, 0.8337, 0.0527], ["Br", "2a", 0.0731, 0.2489, 0.6291], ["Br", "2a", 0.3635, 0.4488, 0.2365], ["Br", "2a", 0.373, 0.0521, 0.224]], "relaxed_in": "r²SCAN+rVV10", "starting_structure": "a calculated one from the Alexandria database"}, "ground_state": {"method": "r²SCAN+rVV10", "program": "dft", "energy_above_hull_meV_per_atom": 0, "magnetic_order": "none"}, "notes_on_the_results": {"notes": ["Without the coupling, the valence edge at Γ has three levels within 126 meV. With it, the second pair of levels there lies 67 meV lower than the first, and the third 340 meV lower. The closest fit to one threefold level has a split-off energy of 293 meV. That doesn't count as a value, since without the coupling another level lies only 168 meV beyond them, and may be among those pairs.", "Without the coupling, the conduction edge isn't a threefold level that lies clear of the other bands, so it gets no split-off energy.", "Spins at the valence edge: the band's two branches lie within 1 meV of each other. Near Γ they have no splitting that is linear in k, or one with a coefficient under 0.05 eV Å. The fit gives about 0.014, which is too small to be resolved here.", "Spins at the conduction edge: the band's two branches lie within 1 meV of each other. Near Γ they have no splitting that is linear in k, or one with a coefficient under 0.05 eV Å."]}, "run_times": {"this_property": ["r²SCAN single point (18 atoms, 36 k-points): 17 s on 4 vCPUs (Intel Xeon).", "r²SCAN single point (18 atoms, 128 k-points): 8 s on 16 vCPUs (AMD EPYC).", "r²SCAN single point with band energies (18 atoms, 36 k-points, bands at 82 k-points): 11 s on 16 vCPUs (AMD EPYC).", "r²SCAN single point with band energies (18 atoms, 36 k-points, bands at 11 k-points): 34 s on 4 vCPUs (Intel Xeon).", "r²SCAN+SOC single point with band energies (18 atoms, 36 k-points, with a search for the band edges over many further k-points): 65 s on 16 vCPUs (Intel Xeon).", "Together these used 26 vCPU-minutes."]}}